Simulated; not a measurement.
{"fragment": "Ru(PhEt)(chd)", "formula": "RuC14H18", "covered_by": "O*, 10 in the cell, or 5.9 a nm²", "abbreviations": {"PhEt": "ethylbenzene, C8H10", "chd": "1,3-cyclohexadiene, C6H8"}, "face": "Ru(10-15)", "about": "Part of a network of reactions for the thermal atomic layer deposition of Ru on itself. The slab was cut from the crystal at rev-vdW-DF2's lattice (a = 2.711, c = 4.276 Å), and is 7.2 Å thick, with its lowest 50% of atoms held. It has narrow (0001) terraces, between steps of both close-packed sorts. In rev-vdW-DF2's tests of this slab with Cl, CO and an adatom, a finer k-mesh than the energies' moved an energy of adsorption by up to 0.01 eV (0.6%), a wider cell (where the site was the same) by 0.01 eV (0.6%), and more held layers by 0.13 eV (7.0%), where the percentages are of those energies' mean size.", "method": "Plane-wave PAW DFT in our DFT code. rev-vdW-DF2 made the structures and vibrations, from starts that learned potentials proposed, and r²SCAN+rVV10, optB88-vdW and RPBE are single points on those structures. optB88-vdW is close kin to rev-vdW-DF2, so their agreement shows little. RPBE has no dispersion, so it binds large fragments too weakly, to the slab and to each other. A star marks what is adsorbed. Energies are electronic, with no zero-point energy unless they say so. PET-MAD ran with D3 dispersion. The slab is Ru100, with its lowest 50 atoms held, in a cell of 1.69 nm² by 25 Å, with a dipole correction. Its k-mesh is 2×2 shifted for structures and 2×2 shifted for energies, which are extrapolated from a Gaussian smearing of 0.2 eV. Each energy had a search for lower electronic states. rev-vdW-DF2's also tested for a magnet, and the other methods have spin only where it found one. In a bond or a structure the slab's atoms are marked (s) and the layer's (l), and z is from the slab's highest atom under the layer alone. Atoms count as bonded within 1.22 times the sum of their covalent radii plus 0.1 Å, and hollows of different stacking aren't told apart. Wavenumbers are with the slab held still, so by the reduced mass the stretch of a bond to one of its atoms is too low, by up to about half where that atom is much the lighter. The layer is held still too, so the stretch of a heavy atom's bond to one of its light atoms can be several times too low. The layer's copies are spectators, and whatever the equation names is added to them. Every structure has that same count, which stay whole on the slab but are arranged anew, and its energy is taken against the layer alone, as its own search arranged it, which needn't be the lowest way. What is added can squeeze the spectators into the rest of a small cell, which can cost more than on a wide face at this coverage. Only a metal atom that is added, bare or in a complex, may bond to spectators, and not if one of its ligands is their like. Any other bond to one counts as another species, and so as another step. Whether such a layer would form, or last at a process's temperature, isn't tested here.", "the_layer_alone_in_rev-vdW-DF2": {"copies_by_their_bonds": {"O to 3 Ru": 8, "O to 2 Ru": 2}}, "known_errors": ["Against 9 binding energies of H, O and small molecules on Ru, Rh and Ir, derived from measurements, the mean absolute error was 0.33 eV (29% of the mean size) in rev-vdW-DF2, 0.49 (43%) in r²SCAN+rVV10, 0.33 (29%) in optB88-vdW and 0.29 (25%) in RPBE. In rev-vdW-DF2, all of them were too strong. RPBE's error is mostly that of NH₃ and two alkanes, which it binds too weakly or not at all. In rev-vdW-DF2, 7 differences between them of over 0.2 eV (0.61 on average) were 25% off, and 100% had the right sign. So rev-vdW-DF2 missed our pass mark (0.2 eV and 25%, with differences under 50% off and 85% right in sign). Trends between faces are barely tested. No measured case had a halogen, a precursor or a large ligand, or was on Mo or a compound.", "In all 26 whole reactions that were checked against tabulated enthalpies (of metal halides, carbonyls and RuO₄), all four methods put the way from the gaseous precursor to the film too far uphill, by a mean 1.6 to 1.9 eV a molecule (47% to 57% of the mean size). Their spread doesn't show this error, and how it's shared among the steps is unknown.", "That check is of clean faces. Among spectators only two values were checked, water's binding among O on Ru and CO's barrier to burning among O on Rh (with 0.44 of a layer, against the measured 0.5), and the mean absolute error was 0.18 eV (20% of the mean size) in rev-vdW-DF2, 0.33 (37%) in r²SCAN+rVV10, 0.18 (21%) in optB88-vdW and 0.27 (30%) in RPBE. These are too few for a pass.", "A lower arrangement may exist. A fragment that is no step's reactant has seldom had such a start.", "Of 161 random states and tops on covered faces, a search twice as long from another seed found one lower by over 0.1 eV for 29 (18%), by 1.12 eV at most, and only a higher one for 25. It found one for 1 of the 2 that had none.", "In 14 random cases with no spin in the narrower cells, VASP's r²SCAN+rVV10 gave the saddles' heights over their two ends within 0.008 eV of this program's on average (1.0% of their mean size), and 0.04 eV at worst."], "search": "The learned potential PET-MAD relaxed 56 starts, and then 48 changes to the lowest. The starts brought the free molecule down onto the layer or into a hole in it, or took its poses from the clean face, so a lower form may lie behind a barrier. One more had DFT's state on the clean face, held while the spectators settled. Some were set aside, as it broke up (5 starts). Another learned potential relaxed the lowest again. DFT relaxed 6 of the proposed structures.", "reaction": "Ru(PhEt)(chd)(g) → Ru(PhEt)(chd)*", "its_energy_eV": {"covered": {"rev-vdW-DF2": -3.28, "r²SCAN+rVV10": -3.8, "optB88-vdW": -3.34, "RPBE": 0.24, "range": "4.04 eV, 152% of their mean size (0.52 eV without RPBE)", "signs": "differ, but only by RPBE's"}, "clean": {"rev-vdW-DF2": -5.54, "r²SCAN+rVV10": -6.22, "optB88-vdW": -5.38, "RPBE": -2.42}}, "rise_from_the_clean_face_eV": {"rev-vdW-DF2": 2.25, "r²SCAN+rVV10": 2.42, "optB88-vdW": 2.04, "RPBE": 2.66, "range": "0.62 eV, 26% of their mean size (0.38 eV without RPBE)", "signs": "agree"}, "entrance": "PET-MAD pressed the molecule through the layer onto the slab and lifted it off in several ways, and DFT relaxed only the highest point of the lowest one or two, with the height of its centre held and springs that keep its bonds from stretching far, which can raise it. A point whose layer then moved by over 0.8 Å is passed over, so the easiest way in may be lower. It lay 2.7 Å from the slab, and at -0.81 eV against the free molecule in rev-vdW-DF2. So no clear barrier over the gas was seen, but the potential may hide one further in.", "in_rev-vdW-DF2": {"bonded": "Ru to 5 Ru; C to 1 Ru (×7); C to 2 Ru", "bonded_on_the_clean_face": "Ru to 5 Ru; C to 1 Ru (×8); C to 2 Ru", "bonds_to_the_slab_Å": {"Ru1–Ru(s)": [2.54, 2.57, 2.59, 2.61, 2.62], "C9–Ru(s)": [2.22], "C10–Ru(s)": [2.35], "C12–Ru(s)": [2.18], "C14–Ru(s)": [2.29], "C16–Ru(s)": [2.19], "C18–Ru(s)": [2.21], "C20–Ru(s)": [2.16], "C32–Ru(s)": [2.31, 2.5]}, "own_bonds_Å": {"C2–C6": 1.53, "C6–C9": 1.52, "C9–C10": 1.46, "C10–C12": 1.43, "C12–C14": 1.41, "C14–C16": 1.48, "Ru1–H17": 1.96, "C9–C18": 1.42, "C16–C18": 1.48, "C20–C22": 1.43, "Ru1–C24": 2.16, "C22–C24": 1.44, "C24–C26": 1.53, "C26–C29": 1.54, "C20–C32": 1.44, "C29–C32": 1.53}, "bader_charge_e": -0.31, "bader_charges_e": {"Ru1": 0.2, "C2": 0.02, "C6": 0.06, "C9": -0.08, "C10": -0.09, "C12": -0.09, "C14": -0.1, "C16": -0.15, "C18": -0.11, "C20": -0.12, "C22": -0.12, "C24": -0.15, "C26": 0.04, "C29": 0.05, "C32": -0.17}, "work_function_eV": {"the_layer_alone": 5.87, "with_it": 4.48}, "wavenumbers_cm-1": "61 86 93 100 111 117 128 143 158 166 179 196 214 246 255 257 299 304 323 352 379 432 437 476 508 518 535 557 571 607 713 715 761 797 801 808 817 821 866 870 876 889 897 906 927 934 944 967 993 1012 1031 1045 1050 1068 1093 1099 1121 1125 1143 1168 1194 1230 1242 1256 1274 1282 1299 1315 1333 1344 1362 1376 1386 1401 1411 1418 1419 1439 1441 1442 1448 2512 2881 2883 2889 2923 2926 2962 2963 2971 2977 2988 3005 3045 3055 3066 3070 3091 3097", "to_the_nearest_spectators_Å": ["H21–O(l) 2.38", "H23–O(l) 2.39", "H15–O(l) 2.40"], "structure_Å": "Ru1 0.00 0.00 0.53; C2 -5.00 -5.21 2.58; H3 -5.06 -6.06 3.29; H4 -5.96 -4.67 2.64; H5 -4.90 -5.62 1.56; C6 -3.81 -4.33 2.93; H7 -3.90 -4.00 3.99; H8 -2.88 -4.92 2.87; C9 -3.62 -3.06 2.11; C10 -4.73 -2.12 2.00; H11 -5.75 -2.49 2.16; C12 -4.49 -0.72 2.18; H13 -5.25 -0.06 2.60; C14 -3.23 -0.24 1.77; H15 -3.01 0.82 1.89; C16 -2.11 -1.15 1.46; H17 -1.13 -0.79 1.92; C18 -2.32 -2.57 1.83; H19 -1.45 -3.14 2.17; C20 1.82 2.58 1.87; H21 2.77 3.13 1.88; C22 1.83 1.16 2.07; H23 2.80 0.67 2.16; C24 0.64 0.49 2.53; H25 0.84 -0.47 3.03; C26 -0.35 1.41 3.25; H27 0.11 1.70 4.21; H28 -1.28 0.87 3.51; C29 -0.68 2.68 2.46; H30 -1.44 2.46 1.69; H31 -1.14 3.43 3.12; C32 0.57 3.28 1.82; H33 0.69 4.38 1.97; Ru(s) -0.79 1.21 -1.62; Ru(s) 0.57 -1.25 -1.64; Ru(s) -2.03 -1.04 -0.72; Ru(s) 1.16 2.25 -0.15; Ru(s) 2.43 -0.16 -0.19; Ru(s) -3.20 -3.34 -0.05; Ru(s) -4.54 -0.88 0.01; Ru(s) -0.04 4.64 -0.18; O(l) 4.04 3.76 -0.04; O(l) 4.07 -0.75 0.72; O(l) -4.23 2.41 0.57"}, "doubts": ["Some of these results are doubtful; see the notes after them."], "notes_on_the_results": {"doubts": ["Ru(PhEt)(chd)* is 0.27 eV higher in rev-vdW-DF2 in the lowest pose found with no bond past the usual limit.", "Ru(PhEt)(chd)* on the clean face is 0.23 eV higher in rev-vdW-DF2 in the lowest pose found with no bond past the usual limit.", "Ru(PhEt)(chd)* on the clean face has a ring that lies on the slab, and holds its Ru by only one carbon, so it's well on the way to splitting.", "In rev-vdW-DF2 1 of 3 starts of Ru(PhEt)(chd)* on the clean face didn't stay as they were. The lowest of those became Ru(PhEt)* + chd*, 0.43 eV above the given state, which may be short-lived."]}, "run_times": ["a search for a fragment's layers with the learned potential PET-MAD (140 atoms): 4,876 s on 16 vCPUs (AMD EPYC).", "anneals by molecular dynamics, and relaxations with a learned potential, and not DFT (110 atoms): 48 s on one shared H100.", "relaxations with a learned potential, and not DFT, 2 runs (110 to 143 atoms): 1 to 3 s each on one shared H100.", "rev-vdW-DF2 relaxation of a slab in our DFT code, 11 runs (110 to 143 atoms): 116 to 2,152 s each on 16 vCPUs (AMD EPYC, Intel Xeon).", "rev-vdW-DF2 single point on a slab in our DFT code, with a search for lower electronic states, 8 runs (110 to 143 atoms): 52 to 1,663 s each on 16 vCPUs (AMD EPYC).", "a search for a fragment's poses with the learned potential PET-MAD (133 atoms): 1,886 s on 16 vCPUs (AMD EPYC).", "a search for a fragment's poses among spectators with the learned potential PET-MAD (143 atoms): 2,244 s on 16 vCPUs (AMD EPYC).", "a search for spectators' places around a held fragment with the learned potential PET-MAD (143 atoms): 148 s on 16 vCPUs (Intel Xeon).", "r²SCAN+rVV10 single point on a slab in our DFT code, with a search for lower electronic states, 3 runs (110 to 143 atoms): 321 to 451 s each on 16 vCPUs (AMD EPYC).", "optB88-vdW single point on a slab in our DFT code, with a search for lower electronic states, 4 runs (110 to 143 atoms): 96 to 1,164 s each on 16 vCPUs (AMD EPYC, Intel Xeon).", "RPBE single point on a slab in our DFT code, with a search for lower electronic states, 4 runs (110 to 143 atoms): 61 to 781 s each on 16 vCPUs (AMD EPYC).", "rev-vdW-DF2 force constants of an adsorbate by finite differences in our DFT code, 6 runs (143 atoms): 1,190 to 2,245 s each on 16 vCPUs (AMD EPYC, Intel Xeon).", "rev-vdW-DF2 relaxation with a molecule's height held in our DFT code, with the learned potential PET-MAD choosing the steps, 2 runs (143 atoms): 1,380 to 3,902 s each on 16 vCPUs (Intel Xeon).", "a run of our DFT code that needed more memory (143 atoms): 2,526 s on 16 vCPUs (Intel Xeon).", "r²SCAN+rVV10 single point on a slab in our DFT code, with a search for lower electronic states (143 atoms): 6,458 s on 32 vCPUs (AMD EPYC)."]}